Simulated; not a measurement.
{"formula": "CaAuAl", "space_group": "Pnma", "property": "relaxed structure and formation energy", "method": {"name": "r²SCAN", "program": "our DFT code", "known_error": "On alloys and other crystals with few anions or none in our tests, it missed measured formation enthalpies by 0.05 eV per atom and volumes by 1.5% on average."}, "notes": ["A learned potential took the relaxation's first steps, and DFT finished it. No distortion of lower symmetry was looked for, except any that an order of spins or orbitals brings, so the crystal may be unstable against one.", "The values with spin–orbit coupling rest on a further run, with no atom moved. All the others leave it out. In our tests on six compounds, our DFT code and VASP differed by 0.01 eV per atom on average in the coupling's effect on the formation energy.", "The hull is built from a list of measured and predicted phases of these elements, in the same method. Most of those were relaxed by a learned potential and then loosely by DFT, which in a few left the potential's cell as it was.", "In our tests the cohesive energies of 22 transition metals missed by 0.4 eV per atom on average, and a compound carries its elements' errors in proportion.", "The states at the Fermi level are averaged over about 0.1 eV.", "The formation energy is relative to fcc Ca, fcc Au and fcc Al.", "Our list of phases has no other structure of this formula, so none was compared."], "structure": {"cell": {"a": 7.288, "b": 4.511, "c": 7.755}, "sites": [["Ca", "4c", 0.0162, 0.25, 0.1808], ["Au", "4c", 0.291, 0.25, 0.884], ["Al", "4c", 0.1513, 0.25, 0.5663]], "relaxed_in": "r²SCAN", "before_relaxation": {"source": "a calculated one from the Materials Project", "space_group": "Pnma", "cell": {"a": 7.306, "b": 4.51, "c": 7.744}, "sites": [["Ca", "4c", 0.0157, 0.25, 0.1809], ["Au", "4c", 0.2921, 0.25, 0.8848], ["Al", "4c", 0.1518, 0.25, 0.5677]]}}, "values": {"formation_energy_eV_per_atom": -0.752, "energy_above_hull_meV_per_atom": 0, "cohesive_energy_eV_per_atom": 3.78, "band_gap_eV": 0.0, "states_at_fermi_level_per_eV_per_atom": 0.34, "unenhanced_sommerfeld_coefficient_mJ_per_K2_per_mol_of_atoms": 0.79, "density_g_per_cm3": 6.88, "volume_Å3_per_atom": 21.25, "magnetic_order": "none", "formation_energy_with_spin_orbit_eV_per_atom": -0.779, "band_gap_with_spin_orbit_eV": 0.0, "states_at_fermi_level_with_spin_orbit_per_eV_per_atom": 0.36, "dimensions_of_bonding": 3, "is_polar": false, "nearest_neighbours_Å": {"Au–Al": 2.65, "Ca–Au": 3.05}, "neighbours": {"Ca": "5 Au (1 at 3.05, 2 at 3.09 and 2 at 3.22 Å), 6 Al at 3.15 to 3.43 Å and 2 Ca at 3.61 Å", "Au": "4 Al (1 at 2.65, 1 at 2.67 and 2 at 2.69 Å) and 5 Ca (1 at 3.05, 2 at 3.09 and 2 at 3.22 Å)", "Al": "4 Au (1 at 2.65, 1 at 2.67 and 2 at 2.69 Å), 6 Ca at 3.15 to 3.43 Å and 2 Al at 3.32 Å"}, "lowest_mixture_of_other_formulas": [{"formula": "Ca3Au4Al4", "space_group": "Immm", "share_of_atoms": 0.611, "formation_energy_eV_per_atom": -0.736, "structure_is_from": "Alexandria"}, {"formula": "Ca2AuAl3", "space_group": "P6_3/mmc", "share_of_atoms": 0.222, "formation_energy_eV_per_atom": -0.547, "structure_is_from": "Alexandria"}, {"formula": "Ca5Au4", "space_group": "P2_1/c", "share_of_atoms": 0.167, "formation_energy_eV_per_atom": -0.795, "structure_is_from": "the Materials Project"}], "energy_above_that_mixture_meV_per_atom": -48}, "notes_on_the_results": {"notes": ["The relaxed crystal is itself among the listed phases, one from the Materials Project, and the Materials Project or the COD lists a sample in its space group.", "No lower state came from starting with parallel spins."]}, "run_times": {"relaxation_and_ground_state": ["Our DFT code, r²SCAN single point, 4 runs (12 atoms): from 9 s (128 k-points, light settings) to 43 s (128 k-points, spin-polarised, light settings) on 4 vCPUs (AMD EPYC), summing to 96 s.", "Our DFT code, r²SCAN single point (12 atoms, 350 k-points): 7 s on 16 vCPUs (AMD EPYC).", "Our DFT code, r²SCAN relaxation (12 atoms, 160 k-points, 5 steps): 20 s on 16 vCPUs (AMD EPYC).", "Our DFT code, r²SCAN single point with band energies (12 atoms, 200 k-points, bands at 186 k-points): 10 s on 16 vCPUs (AMD EPYC).", "Our DFT code, r²SCAN single point with density of states (12 atoms, 108 k-points, 864-point k-mesh for the density of states): 11 s on 16 vCPUs (AMD EPYC).", "Our DFT code, r²SCAN+SOC single point with density of states (12 atoms, 108 k-points, 864-point k-mesh for the density of states): 2.6 min on 16 vCPUs (AMD EPYC).", "Together these used 61 vCPU-minutes."]}}